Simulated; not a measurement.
{"formula": "Bi2S3", "space_group": "Pnma", "property": "an insulator's onset of absorption, refractive index and limiting solar efficiency", "method": {"name": "an absorption spectrum, starting from the crystal as relaxed in r²SCAN+rVV10", "program": "dft", "settings": {"gap": "own", "wavelength": 589, "thickness": 500}, "run_in": "r²SCAN+rVV10", "by_quantity": ["optical gap: r²SCAN+rVV10 with independent particles and r²SCAN+rVV10's gap, where absorption reaches 1 per μm", "birefringence: r²SCAN+rVV10 with independent particles and r²SCAN+rVV10's gap, at long wavelengths; in size", "electronic permittivity: r²SCAN+rVV10 with independent particles and r²SCAN+rVV10's gap; a mean over directions", "refractive index: r²SCAN+rVV10 with independent particles and r²SCAN+rVV10's gap, at long wavelengths; a mean over directions"], "in_general": "Direct transitions are summed as independent particles, usually on r²SCAN's bands, and all are moved by one shift, to the chosen method's least direct gap. Excitons, local fields, phonons and spin–orbit coupling are left out. Abbe numbers are typically a quarter too high, and absorption near the edge is often only half the measured. The DFT code gives the shifted dielectric function and the gap's transitions, from few k-points, since it interpolates by k·p theory. Our own scripts work out the absorption, indices, Kane energy and a film's limiting efficiency under NREL's ASTM G173 spectrum."}, "structure": {"cell": {"a": 11.361, "b": 3.987, "c": 11.076}, "sites": [["Bi", "4c", 0.0132, 0.25, 0.1742], ["Bi", "4c", 0.3393, 0.25, 0.9672], ["S", "4c", 0.0491, 0.25, 0.6286], ["S", "4c", 0.2141, 0.25, 0.3067], ["S", "4c", 0.3784, 0.25, 0.5573]], "relaxed_in": "r²SCAN+rVV10", "starting_structure": "a measured one from the Crystallography Open Database"}, "values": {"photon_energy_at_which_absorption_reaches_1_per_μm_in_eV": 1.82, "height_of_the_onset_of_absorption_above_the_band_gap_in_eV": 0.22, "Kane_energy_of_the_transition_across_the_least_direct_gap_in_eV": 0.16, "spread_of_the_onset_of_absorption_between_polarisations_in_eV": 0.3, "absorption_coefficient_at_589_nm_in_per_μm": 9.27, "limiting_solar_efficiency_of_a_film_500_nm_thick_in_%": 24.1, "refractive_index_at_589_nm": 4.67, "refractive_index_at_589_nm_if_that_lies_below_the_direct_gap": null, "long-wave_refractive_index_by_independent_particles": 3.57, "electronic_permittivity_by_independent_particles": 12.76, "birefringence_at_589_nm": 0.649, "birefringence_at_589_nm_if_that_lies_below_the_direct_gap": null, "long-wave_birefringence_by_independent_particles": 0.312, "Abbe_number": null}, "notes_on_the_results": {"notes": ["Optical spectrum by independent particles, in the DFT code with r²SCAN+rVV10, without excitons, local fields, phonons or spin–orbit coupling. The least direct gap is the same as in r²SCAN+rVV10, 1.64 eV. The band gap in r²SCAN+rVV10 is 1.60 eV, and without phonons nothing is absorbed between the two.", "The transition across r²SCAN+rVV10's least direct gap, at a point near k = (0, 0, 0.18), is weak: its Kane energy 2|p|²/m is 0.16 eV, as a mean over polarisations (0.47 along a, 0.00 along b and 0.00 along c). The first one at that point whose mean Kane energy is 1 eV or more lies 0.28 eV higher.", "Averaged over polarisations, absorption reaches 1 per μm (10⁴ cm⁻¹) at 1.82 eV, which is 0.22 eV above the band gap of 1.60 eV, and 10 per μm at 2.13 eV. At 589 nm (2.10 eV) it is 9.3 per μm.", "Some polarisation reaches 1 per μm at 1.70 eV, and at 2.00 eV all of them do, a spread of 0.30 eV. By axis, it is first reached at 1.70 eV along a, 2.00 eV along b and 1.80 eV along c.", "Up to 9 eV, the mean ε₂ has a peak of 25 at 3.6 eV.", "With the ions held, the mean permittivity is 12.76 in the static limit, for a long-wave index of 3.57 and a birefringence of 0.312. At 589 nm the mean refractive index is 4.67 (4.25 along a, 4.86 along b and 4.90 along c), with a birefringence of 0.649. That photon's energy lies above the direct gap, so the index there is the real part of a complex one, and can change fast with the wavelength. The mean index rises by 0.5978 from 656 to 486 nm, for an Abbe number of 6.2, which doesn't count, since the crystal absorbs at or near those wavelengths.", "Sunlight (AM1.5G) offers 25.4 mA/cm² above the band gap of 1.60 eV, of which a film 500 nm thick on a mirror, with no reflection at its front, absorbs 20.2. With only the radiative loss of a perfect absorber with that gap, the film's efficiency would be 24.1%.", "Local fields would lower the index and the absorption most for light polarised perpendicular to its layers. With Bi, spin–orbit coupling could lower the edge by anything from almost nothing to about 1.2 eV, depending on which states form it, and any change that the coupling has been found to make in this crystal's gap is a guide to how much. If p, d or f levels of Bi form a band edge, spin–orbit coupling mixes them, which can brighten a weak or forbidden transition, though not one that parity forbids, and can shrink the spread between polarisations."]}, "run_times": {"this_calculation": ["r²SCAN+rVV10 single point with independent-particle optics, 2 runs (20 atoms, 32 k-points): 46 s (1 k-point for the optics, 35 empty bands) and 21 min (92 empty bands) on 4 vCPUs."]}}